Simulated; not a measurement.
{"formula": "AgMgInSe3", "space_group": "Cm", "property": "large polarons", "method": {"name": "r²SCAN+rVV10, by Fröhlich's model and Feynman's solution of it, from the band masses, the Born charges and the vibrations at Γ, with the response to a field in r²SCAN", "program": "dft", "known_error": "In our tests on six simple semiconductors and halides, the electrons' coupling lay within 20% of the value that follows from measurements in five (listed by Devreese, arXiv:cond-mat/0004497) and was half of it in CuCl (whose measured phonon we took from memory), and holes, edges of d or f bands and compounds of Pb, Bi or Po weren't tested."}, "notes": ["Spin–orbit coupling is left out. Where an edge is made of the levels of In or Se, other than s levels, it can change that carrier's mass severalfold, and the other values change with the mass.", "Masses are in electron masses, at the polar phonons' energy from each band edge, and α is the Fröhlich coupling. The model leaves out short-range forces, which can trap a carrier whatever its α.", "Here k is in the reciprocal vectors of the cell that is given.", "The remaining notes are on the crystal's structure and ground state.", "r²SCAN+rVV10 puts Cu's and Ag's filled d levels too high, so such a compound's gap is typically 0.6 to 1.1 eV too narrow, and can close."], "caution": "Some of these results are doubtful; see the notes after them.", "values": {"electron_frohlich_coupling": 0.381, "electron_polaron_binding_meV": 11, "electron_polaron_mass_m_e": 0.14, "hole_frohlich_coupling": 1.2, "hole_polaron_binding_meV": 34, "hole_polaron_mass_m_e": 1.2, "mean_longitudinal_polar_phonon_meV": 27}, "structure": {"cell": {"a": 14.105, "b": 4.231, "c": 6.042, "beta": 115.62}, "sites": [["Ag", "2a", 0, 0, 0], ["Mg", "2a", 0.3367, 0, 0.3397], ["In", "2a", 0.6652, 0, 0.652], ["Se", "2a", 0.1716, 0, 0.9194], ["Se", "2a", 0.4973, 0, 0.2547], ["Se", "2a", 0.8312, 0, 0.5721]], "relaxed_in": "r²SCAN+rVV10", "starting_structure": "a calculated one, made by putting other elements into a structure from the Materials Project or the Crystallography Open Database and relaxing it with the learned potential PET-OMat"}, "ground_state": {"method": "r²SCAN+rVV10", "program": "dft", "energy_above_hull_meV_per_atom": 26, "magnetic_order": "none"}, "notes_on_the_results": {"notes": ["ε∞ is 6.38 and ε₀ is 9.06, and 1/ε∞ − 1/ε₀, as a mean over directions, is 0.0463. The longitudinal polar modes that screen most lie between 17 and 39 meV.", "Electrons, at Γ: the conductivity mass is 0.13, and α uses ⟨√m⟩² = 0.13. Summed over the polar modes, α is 0.38, and with a mean phonon of 28 meV the length √(ħ/2mω) is 32.5 Å. The polaron is bound by 10.5 meV, and its mass is 0.14.", "Holes, at the zone-boundary point k = (1, 0, 0): the conductivity mass is 0.85, and α uses ⟨√m⟩² = 1.4. Summed over the polar modes, α is 1.20, and with a mean phonon of 28 meV the length √(ħ/2mω) is 10.0 Å. The polaron is bound by 34.1 meV, and its mass is 1.2. With the band's anisotropy, the coupling is taken to add to the polaron's mass as α = 1.90 would in a round band. By direction and band, the masses run from about 0.33 to 7.3 or more, so one mass stands for them only roughly. At 0.49 Å⁻¹ from this edge the band is still within 0.04 eV of it, where even the heaviest fitted mass would put it 0.13 eV away. So these carriers are heavier along that way than the model takes them to be, and their values are rough.", "With so narrow a calculated gap, ε∞ and a light band's mass can be far off, and the polarons' values with them."]}, "run_times": {"this_property": ["r²SCAN+rVV10 finite-difference Γ-point phonons with their ground state (6 atoms, 243 k-points): 2.0 min on 16 vCPUs (AMD EPYC).", "r²SCAN DFPT permittivity and Born charges with their ground state (6 atoms, 243 k-points, further k-points of its own for the field's response): 55 s on 16 vCPUs (AMD EPYC).", "r²SCAN+rVV10 single point with band energies, 2 runs (6 atoms, 135 k-points, bands at 105 k-points): 18 to 19 s each on 4 vCPUs (AMD EPYC).", "Together these used 49 vCPU-minutes."]}}